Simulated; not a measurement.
{"formula": "MgRh2In2", "space_group": "Imma", "property": "optical response and colour of a metal", "method": {"name": "r²SCAN", "program": "dft", "known_error": "In our tests on 21 metals, its reflectance near 633 nm missed the measured one by 4 percentage points in the median, but by 19 to 28 in copper, TiN and AuAl₂, and in an earlier test by 38 in VN."}, "notes": ["The spectrum is that of independent particles, without local fields or spin–orbit coupling. The free electrons' damping isn't calculated, but taken as 0.1 eV. The transitions between bands are smeared by 0.1 eV, and their lifetimes, which would smooth peaks and dips, are left out.", "A reflectance is a flat surface's at normal incidence, and the colour is that of its mirror reflection in daylight. They and ε are means over polarisations. The film is free-standing and has that mean ε, and the sunlight is AM1.5G. The sphere is far smaller than the wavelength, and a value for a range is a mean over photon energy.", "The lowest plasmon is taken as the first energy at which ε₁ rises through zero with an ε₂ under 2, or under 5 if that zero is sharp. The strongest peak of energy loss can lie far higher. Over 8 eV ε₁ often grazes zero, so the plasmon can be many eV wide, and another zero could have counted. Its energy hasn't been tested against measurement."], "structure": {"cell": {"a": 4.529, "b": 6.072, "c": 13.656}, "sites": [["Mg", "4e", 0, 0.25, 0.1728], ["Rh", "8h", 0, 0.0022, 0.663], ["In", "4e", 0, 0.25, 0.4974], ["In", "4e", 0, 0.25, 0.835]], "relaxed_in": "r²SCAN", "starting_structure": "a calculated one from the Alexandria database"}, "values": {"unscreened_plasma_energy_of_free_electrons_eV": 4.58, "least_unscreened_plasma_energy_over_polarisations_eV": 3.97, "polarisation_of_plasmon_and_onset": "along a", "lowest_plasmon_eV": 12.35, "interband_onset_eV": null, "reflectance_percent": {"450 nm": 41, "550 nm": 43, "633 nm": 54, "650 nm": 55}, "permittivity_at_633_nm": {"ε1": -4.4, "ε2": 11}, "interband_ε2": {"0.5 eV": 30, "0.75 eV": 19, "1 eV": 23, "1.25 eV": 25, "1.5 eV": 20, "2 eV": 11, "3 eV": 8.3, "5 eV": 7.7}, "plasmonic_quality_−ε1/ε2_at_633_nm": 0.39, "colour_CIELAB": {"L*": 73, "a*": 6, "b*": 6, "C*": 8}, "sunlight_absorbed_by_an_opaque_piece_percent": 45, "daylight_through_a_10_nm_film_percent": 42, "width_of_hyperbolic_range_eV": 0.0, "absorption_of_a_small_sphere_in_water_um2_per_um3": {"400 to 700 nm": 24, "700 to 1350 nm": 6.8}, "mean_interband_ε2_from_800_to_2500_nm": 23}, "ground_state": {"method": "r²SCAN", "program": "dft", "energy_above_hull_meV_per_atom": 11, "magnetic_order": "none"}, "notes_on_the_results": {"notes": ["The free electrons' plasma energy is 4.58 eV (5.3 along a, 4.0 along b and 4.4 along c). The plasmon is given for light polarised along a, where the crystal conducts best. That polarisation's ε₁ first rises through zero at 1.10 eV, but with an ε₂ of 16 that is too damped to count as a plasmon. The lowest zero that is sharp, or has little loss, is the plasmon at 12.35 eV.", "Up to 8 eV, the mean ε₂ of the transitions between bands has local peaks of 25 at 1.3 eV and 9.5 at 4.3 eV. For light polarised along a, the ε₂ of the transitions between bands is already over 1 at 0.3 eV, the lowest energy that is looked at, so no onset is given. A clear window, in which it stays under 1 just above the plasmon, is looked for only where the plasmon lies under 5 eV.", "At 633 nm, by axis, ε is −6.5 + 12i along a, −1.2 + 10i along b and −5.5 + 12i along c. Depending on the polarisation, it reflects 59% along a, 45% along b and 57% along c, a contrast of 14 points.", "The absorption of a small sphere of it in water has no strong, clear peak between 0.5 and 5 eV, but rises to 58 μm² per μm³ by 5 eV. The sphere's plasmon needs ε₁ near −3.5 and a small ε₂.", "From 4.39 eV to 5.54 eV, ε₁ is negative for one polarisation and positive for another, and that is the widest of several such stretches. But to count as hyperbolic it has to be larger in size than ε₂ in both, and no such range is 0.05 eV wide. Within that stretch it comes nearest at 4.56 eV, where ε is 2.6 + 7.2i along a, 0.50 + 9.6i along b and −1.4 + 8.4i along c."]}, "run_times": {"this_property": ["r²SCAN single point with independent-particle optics (10 atoms, 320 k-points, 160-point k-mesh for the optics, 147 bands, k·p interpolation between the k-points): 2.1 min on 4 vCPUs (AMD EPYC)."]}}